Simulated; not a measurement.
{"formula": "K5PtAuO2", "space_group": "P4/mmm", "property": "effective masses", "method": {"name": "r²SCAN+rVV10 without spin–orbit coupling or phonons, as the bare bands' conductivity masses, averaged over each edge's carriers at 300 K", "program": "The DFT code and BoltzTraP2 26.3.1", "known_error": "Our tests don't cover masses that fail their checks, or that are from a gap under 0.1 eV."}, "notes": ["Carrier masses, by BoltzTraP2 on the DFT code's bands in r²SCAN+rVV10 without spin–orbit coupling, whose gap is 0.07 eV. They are averaged over the carriers in all of a band edge's valleys at 300 K, with one relaxation time. The figures in these notes are only a guide, and aren't given as values."], "caution": "Some of these results are doubtful; see the notes after them.", "structure": {"cell": {"a": 5.235, "c": 9.071}, "sites": [["K", "1a", 0, 0, 0], ["K", "4i", 0, 0.5, 0.2891], ["Pt", "1b", 0, 0, 0.5], ["Au", "1c", 0.5, 0.5, 0], ["O", "2g", 0, 0, 0.275]], "relaxed_in": "r²SCAN+rVV10", "starting_structure": "a calculated one from the Alexandria database"}, "values": {"electron_mass_mₑ": null, "hole_mass_mₑ": null}, "ground_state": {"method": "r²SCAN+rVV10", "program": "dft", "energy_above_hull_meV_per_atom": 86, "magnetic_order": "none"}, "notes_on_the_results": {"notes": ["Electrons, whose edge lies at X: 0.47 mₑ in the ab plane and 3.87 along c, with a harmonic mean of 0.66. Their density-of-states mass, with all bands and valleys, is 1.51 mₑ. At the edge's own wavevector, the next band lies 0.66 eV higher. Among the states within 0.1 eV of the edge, that vertical distance falls to about 0.18 eV.", "Holes, whose edge lies at R: 33.5 mₑ in the ab plane and 4.16 along c, with a harmonic mean of 10.0. Their density-of-states mass, with all bands and valleys, is 16.9 mₑ. At the edge's own wavevector, the next band lies 0.01 eV lower. Among the states within 0.1 eV of the edge, that vertical distance falls to zero.", "With a gap under 0.1 eV the masses are unsure, since a slight error in the levels could close it, or change a light mass greatly.", "The remaining notes are on the crystal's structure and ground state.", "In r²SCAN+rVV10, a gap as narrow as this crystal's is often half the real one, or less.", "Spin–orbit coupling takes the ground state's density of states at the Fermi level from 0.00 to 0.91 per eV per atom."]}, "run_times": {"this_property": ["r²SCAN+rVV10 single point with band energies (9 atoms, 192 k-points, bands at 30 k-points): 27 s on 4 vCPUs (Intel Xeon).", "r²SCAN+rVV10 single point with band energies, 5 runs (9 atoms, 192 k-points): from 9 s (bands at 320 k-points) to 18 s (bands at 231 k-points) on 16 vCPUs, summing to 66 s.", "BoltzTraP2, band interpolation and Boltzmann transport (9 atoms, 4 bands, 449 irreducible k-points): 7 s on 4 vCPUs (AMD EPYC).", "Together these used 20 vCPU-minutes."]}}